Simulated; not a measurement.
{"formula": "C11H14N2O3", "space_group": "P1", "property": "effective masses", "method": {"name": "r²SCAN+rVV10 without spin–orbit coupling or phonons, as the bare bands' conductivity masses, averaged over each edge's carriers at 300 K", "program": "The DFT code and BoltzTraP2 26.3.1"}, "notes": ["A carrier's mass is the harmonic mean over directions.", "The distance to the next band is the least at one k-point, among the states within 0.1 eV of the edge.", "A density-of-states mass gives the effective density of states at 300 K, and can lie under the conductivity mass where a band isn't parabolic.", "Values are capped at 50 mₑ. A heavier mass is only rough, and the interpolation's noise can make it far too light.", "Coordinates of k are in the reciprocal axes of the conventional cell.", "The remaining notes are on the crystal's structure and ground state.", "In a crystal of molecules, the gap in r²SCAN+rVV10 was typically 35 to 45% narrower than by G₀W₀ in our tests."], "structure": {"cell": {"a": 8.23, "b": 8.1, "c": 8.413, "alpha": 97.83, "beta": 95.59, "gamma": 95.5}, "sites": [["C", "1a", 0, 0, 0], ["C", "1a", 0.025, 0.1069, 0.5027], ["C", "1a", 0.0729, 0.7922, 0.1635], ["C", "1a", 0.1428, 0.1042, 0.0647], ["C", "1a", 0.1725, 0.2615, 0.0026], ["C", "1a", 0.217, 0.8975, 0.2321], ["C", "1a", 0.2515, 0.0522, 0.1833], ["C", "1a", 0.3671, 0.4772, 0.4844], ["C", "1a", 0.435, 0.6307, 0.0237], ["C", "1a", 0.4343, 0.7671, 0.9183], ["C", "1a", 0.4658, 0.9229, 0.4063], ["C", "1a", 0.5104, 0.392, 0.5201], ["C", "1a", 0.5466, 0.3413, 0.6721], ["C", "1a", 0.6134, 0.3587, 0.4004], ["C", "1a", 0.6206, 0.2242, 0.965], ["C", "1a", 0.6832, 0.2593, 0.7024], ["C", "1a", 0.7511, 0.2751, 0.4307], ["C", "1a", 0.7877, 0.2254, 0.5804], ["C", "1a", 0.8813, 0.7023, 0.5902], ["C", "1a", 0.9164, 0.5259, 0.1421], ["C", "1a", 0.9641, 0.8452, 0.05], ["C", "1a", 1.0176, 0.6066, 0.6472], ["H", "1a", 0.0832, 0.2217, 0.4683], ["H", "1a", 0.1187, 0.04, 0.5583], ["H", "1a", 0.0846, 0.282, 0.9029], ["H", "1a", 0.1243, 0.6243, 0.4358], ["H", "1a", 0.2172, 0.5194, 0.891], ["H", "1a", 0.3616, 0.1337, 0.234], ["H", "1a", 0.3496, 0.5166, 0.3651], ["H", "1a", 0.3105, 0.7885, 0.8726], ["H", "1a", 0.4986, 0.8819, 0.9874], ["H", "1a", 0.4512, 0.0468, 0.4694], ["H", "1a", 0.4648, 0.3669, 0.7635], ["H", "1a", 0.5223, 0.8482, 0.4901], ["H", "1a", 0.5428, 0.9348, 0.3089], ["H", "1a", 0.4975, 0.1616, 0.9218], ["H", "1a", 0.5005, 0.7302, 0.8147], ["H", "1a", 0.5851, 0.4004, 0.2847], ["H", "1a", 0.612, 0.3566, 1.0061], ["H", "1a", 0.6739, 0.1658, 0.0641], ["H", "1a", 0.7651, 0.6377, 0.6123], ["H", "1a", 0.8297, 0.2476, 0.337], ["H", "1a", 0.8012, 0.5706, 0.1738], ["H", "1a", 0.897, 0.827, 0.6621], ["H", "1a", 0.8535, 0.7652, -0.0016], ["H", "1a", 0.8775, 0.7156, 0.4627], ["H", "1a", 0.9345, 0.4095, 0.1887], ["H", "1a", 0.9172, 0.5068, 0.0113], ["H", "1a", 0.9171, 0.0411, 0.9091], ["H", "1a", 0.9595, 0.0272, 0.3959], ["O", "1a", 0.0239, 0.5559, 0.7789], ["O", "1a", 0.0538, 0.642, 0.217], ["O", "1a", 0.3104, 0.8324, 0.3447], ["O", "1a", 0.5457, 0.6283, 0.1322], ["O", "1a", 0.7278, 0.2032, 0.8426], ["O", "1a", 0.9173, 0.1441, 0.6223], ["N", "1a", 0.1346, 0.5834, 0.5457], ["N", "1a", 0.2657, 0.5027, 0.5902], ["N", "1a", 0.2956, 0.3712, 0.0592], ["N", "1a", 0.3066, 0.5092, 0.983]], "relaxed_in": "r²SCAN+rVV10", "starting_structure": "a measured one from the Crystallography Open Database"}, "values": {"electron_mass_mₑ": 13, "electron_masses_by_direction_mₑ": {"at 7° from [1−10]": 8.8, "at 14° from [111]": 12, "at 2° from [11−1]": 25}, "electron_density_of_states_mass_mₑ": 10, "effective_density_of_conduction_states_at_300_K_per_cm3": 8.1e+20, "conduction_bottom_at": "near k = (−0.32, 0.36, 0.32)", "distance_to_the_next_conduction_band_eV": 0.1, "hole_mass_mₑ": 4.0, "hole_masses_by_direction_mₑ": {"at 10° from the normal to the ac plane": 1.5, "at 6° from a": 11, "at 2° from the normal to the ab plane": "over 50"}, "hole_density_of_states_mass_mₑ": 5.3, "effective_density_of_valence_states_at_300_K_per_cm3": 3.1e+20, "valence_top_at": "zone-boundary point k = (0.5, −0.5, 0)", "distance_to_the_next_valence_band_eV": 0.12}, "ground_state": {"method": "r²SCAN+rVV10", "program": "dft", "energy_above_hull_meV_per_atom": 236, "magnetic_order": "none"}, "notes_on_the_results": {"notes": ["Holes, whose edge lies at the zone-boundary point k = (0.5, −0.5, 0): 1.52 mₑ at 10° from the normal to the ac plane, 10.7 at 6° from a and 150 at 2° from the normal to the ab plane, with a harmonic mean of 3.96. Their density-of-states mass, with all bands and valleys, is 5.31 mₑ. At the edge's own wavevector, the next band lies 0.24 eV lower. Among the states within 0.1 eV of the edge, that vertical distance falls to about 0.12 eV.", "The remaining notes are on the crystal's structure and ground state.", "Its volume ends 8% smaller than in the measured structure from which it began. The calculation leaves out thermal and zero-point expansion."], "on_the_method": {"known_error": "We have no test on crystals of molecules or on bands as narrow as its electrons' and holes', whose masses depend strongly on the functional, and whose real carriers often hop as small polarons."}}, "run_times": {"this_property": ["r²SCAN+rVV10 single point with band energies, 6 runs (60 atoms, 3×3×3 k-mesh): from 14 s (bands at 1 k-point) to 2.0 min (bands at 320 k-points) on 16 vCPUs (Intel Xeon), summing to 6.5 min.", "BoltzTraP2, band interpolation and Boltzmann transport (60 atoms, 4 bands, 383 irreducible k-points): 5 s on 4 vCPUs (Intel Xeon).", "Together these used 1.7 vCPU-hours."]}}